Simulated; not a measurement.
{"formula": "InAl2N3", "space_group": "Cmc2_1", "property": "vacancy", "of": {"defect": "N vacancy", "site": ["N", "4a", 0, 0.2014, 0.5799], "charge": 0}, "method": {"name": "r²SCAN supercell, relaxed in a fixed cell", "program": "dft", "known_error": "In 25 pure metals the vacancy's energy was 0.3 eV from the measured one on average and up to 1.1 eV off, and five vacancies other than O's in compounds with a gap were 0.2 to 1.1 eV too low; no alloy or metallic compound was checked, and of magnetic compounds only two oxides, whose O vacancies were 0.3 and 0.9 eV too high."}, "notes": ["It is in a supercell of 96 atoms that repeats every 11.2 Å.", "In the compound the chemical potential of N is at most its element's, and wherever it is lower, the vacancy costs less by as much.", "This functional tends to spread electrons that may really be localised, with a distortion and a deep level, and no starting structure was made to localise a single one.", "Only the neutral defect was calculated, though in a crystal with a gap a charged one may cost less.", "An element's sites are numbered in the order in which the structure lists them.", "The remaining notes are on the crystal's structure and ground state.", "The gap in r²SCAN is typically 20 to 30% too narrow, by our tests."], "structure": {"cell": {"a": 9.76, "b": 5.612, "c": 5.199}, "sites": [["In", "4a", 0, 0.178, 0], ["Al", "8b", 0.1717, 0.3368, 0.4945], ["N", "4a", 0, 0.2014, 0.5799], ["N", "8b", 0.185, 0.3514, 0.13]], "relaxed_in": "r²SCAN", "starting_structure": "a calculated one from the Materials Project"}, "values": {"formation_energy_with_its_atom_put_in_its_element_eV": 3.82, "the_same_with_no_atom_moved_eV": 4.08, "element_as": "N₂ molecules", "change_of_net_moment_muB": null}, "ground_state": {"method": "r²SCAN", "program": "dft", "energy_above_hull_meV_per_atom": 8, "magnetic_order": "none"}, "notes_on_the_results": {"notes": ["Of the sites that DFT relaxed, the cheapest is N1.", "Relaxing moves the nearest atoms: 2 Al by 0.15 Å outwards; 2 In by 0.14 Å inwards on average.", "It has no moment in this cell, where both spins share an odd number of electrons equally, though a lone vacancy would have at least one unpaired. A state with 1.0 μB lies 0.17 eV lower in this cell. It was set aside, since it lies higher once each has its estimated correction for band filling. That estimate is rough for such a vacancy, so its moment is unsure. The crystal's gap in r²SCAN is 2.75 eV, and the vacancy leaves 2.0 electrons in it, about 0.4 eV above the valence band, and 1.0 electrons in the conduction band or near it. Electrons or holes crowd the band of so small a cell, and an estimate of that, 0.37 eV, has been taken off the energy. Even so, the vacancy's energy can lie 0.5 eV from a lone one's.", "A learned potential (PET-OMat) gave DFT its first guesses, and found no other low minimum by pushing the atoms around this vacancy. Also relaxed: N2, 0.67 eV higher (its largest move is In's 0.17 Å and its highest filled level lies about 3.2 eV above the valence band)."]}, "run_times": {"this_property": ["The learned potential PET-OMat, relaxations of a supercell with a vacancy (95 atoms, 2 defect positions): 35 s on 16 vCPUs (Intel Xeon).", "r²SCAN relaxation in a fixed cell, 3 runs (95 atoms, 4 k-points, 5 steps): from 22 s to 48 s (spin-polarised) on 16 vCPUs (AMD EPYC), summing to 94 s.", "r²SCAN relaxation in a fixed cell (95 atoms, 4 k-points, spin-polarised, 6 steps): 5 s on one H100 GPU.", "r²SCAN relaxation in a fixed cell (96 atoms, 4 k-points, 4 steps): 39 s on 4 vCPUs (AMD EPYC 9R45).", "r²SCAN single point, 7 runs: from 10 s (12 atoms, 32 k-points) to 97 s (95 atoms, 4 k-points, spin-polarised) on 4 vCPUs (Intel Xeon), summing to 5.6 min.", "r²SCAN single point (95 atoms, 4 k-points, spin-polarised): 4 s on one H100 GPU.", "r²SCAN single point (95 atoms, 3×3×3 k-mesh): 50 s on 16 vCPUs (AMD EPYC).", "Together these used 73 vCPU-minutes and 8 s of an H100.", "Its runs, timed or not, include those on the perfect crystal, but not any shared ones behind its element's energy."]}}